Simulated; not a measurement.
{"formula": "BiInO3", "space_group": "R3c", "property": "Seebeck coefficient against doping and temperature", "of": {"carriers": "electrons"}, "method": {"name": "Boltzmann equation at a constant relaxation time, on HSE06's bands with spin–orbit coupling, as our own script fitted them to its levels and r²SCAN's", "program": "The DFT code and BoltzTraP2 26.3.1", "known_error": "In our only tests with gaps over 1 eV in r²SCAN, on three oxides and TiCoSb, whose gaps reach 2.2 eV, it fell short of all 14 measured coefficients, typically by a third."}, "notes": ["BoltzTraP2 interpolated the bands from 217 k-points that symmetry leaves distinct, and misses further points near the edges by about 1 meV.", "Each mass is that of one parabolic band with as many electrons and the same conductivity or Seebeck coefficient.", "The values without an axis are for grains of all orientations side by side.", "While one sign of carrier conducts, the coefficient depends on how the relaxation time changes with energy, and not on its length. The second set of values has scattering in proportion to the density of states, which in doped crystals missed measurements by more, nearly always falling short, and sometimes had the wrong sign.", "The highest power factor is sought among the dopings of 10¹⁷ to 10²¹ per cm³ that give the coefficient the carriers' own sign, and leave the Fermi level within 0.5 eV of the gap.", "Doping only moves the Fermi level in the static crystal's bands, which is crude at 10²¹ per cm³. Phonon drag and polarons are left out, and whether the crystal can be so doped or so heated isn't calculated.", "The remaining notes are on the crystal's structure and ground state.", "With spin–orbit coupling a gap in r²SCAN is usually too narrow, so it needn't be nearer the real one than the gap without."], "structure": {"cell": {"a": 5.862, "c": 14.612}, "sites": [["Bi", "6a", 0, 0, 0], ["In", "6a", 0, 0, 0.2165], ["O", "18b", 0.0931, 0.3679, 0.2753]], "relaxed_in": "r²SCAN", "starting_structure": "a calculated one from the Alexandria database"}, "values": {"net_doping_per_cm3": [1e+18, 1e+19, 1e+20, 1e+21], "seebeck_coefficient_microvolt_per_K": {"300 K": [-623, -425, -234, -91], "600 K": [-717, -519, -322, -139], "900 K": [-757, -559, -361, -167]}, "seebeck_coefficient_with_scattering_by_density_of_states_microvolt_per_K": {"300 K": [-559, -362, -173, -46], "600 K": [-659, -461, -266, -102], "900 K": [-714, -516, -319, -137]}, "seebeck_coefficient_by_axis_microvolt_per_K": {"a": {"300 K": [-628, -430, -240, -99], "600 K": [-724, -526, -330, -145], "900 K": [-763, -565, -367, -171]}, "c": {"300 K": [-613, -415, -223, -70], "600 K": [-698, -500, -304, -121], "900 K": [-741, -543, -345, -154]}}, "conductivity_over_relaxation_time_1e18_per_ohm_m_s": {"300 K": [0.022, 0.22, 2.1, 17], "600 K": [0.017, 0.17, 1.7, 15], "900 K": [0.014, 0.14, 1.4, 13]}, "conductivity_over_relaxation_time_by_axis_1e18_per_ohm_m_s": {"a": {"300 K": [0.022, 0.22, 2.1, 18], "600 K": [0.018, 0.18, 1.8, 17], "900 K": [0.016, 0.16, 1.6, 14]}, "c": {"300 K": [0.021, 0.21, 2.0, 14], "600 K": [0.015, 0.15, 1.4, 11], "900 K": [0.011, 0.11, 1.1, 9.4]}}, "fermi_level_above_the_conduction_band_bottom_eV": {"300 K": [-0.12, -0.06, 0.0, 0.11], "600 K": [-0.31, -0.19, -0.07, 0.08], "900 K": [-0.52, -0.34, -0.16, 0.05]}, "conductivity_mass_in_electron_masses": {"300 K": [1.3, 1.3, 1.4, 1.7], "600 K": [1.6, 1.6, 1.7, 1.9], "900 K": [2.0, 2.0, 2.0, 2.2]}, "seebeck_mass_in_electron_masses": {"300 K": [2.7, 2.7, 2.8, 3.2], "600 K": [2.8, 2.8, 2.8, 2.7], "900 K": [2.6, 2.6, 2.6, 2.4]}, "highest_power_factor_over_relaxation_time_1e10_W_per_m_K2_s": {"300 K": 14, "600 K": 30, "900 K": 36}, "doping_at_that_power_factor_per_cm3": {"300 K": 5e+20, "600 K": 7e+20, "900 K": 8e+20}, "seebeck_coefficient_at_that_power_factor_microvolt_per_K": {"300 K": -123, "600 K": -168, "900 K": -183}, "gap_of_these_bands_eV": 3.81}, "ground_state": {"method": "r²SCAN", "program": "dft", "energy_above_hull_meV_per_atom": 31, "magnetic_order": "none"}, "notes_on_the_results": {"notes": ["The bands are r²SCAN's, corrected by a fit to HSE06's own levels at 48 k-points. Near the edges the fit misses a point that is left out of it by about 5 meV, on average.", "The bands have a gap of 3.81 eV, against a gap of 3.11 eV in r²SCAN with spin–orbit coupling.", "Within 0.3 eV of their bottom, the conduction bands have minima at a point near k = (0.13, 0.43, 0.99) (6 valleys, in one spin–orbit branch). Here k is in the reciprocal axes of the conventional cell. Valleys with a barrier of under 15 meV between them count as one. Where the coupling parts the spins, a valley that is named for a point may lie beside it.", "The remaining notes are on the crystal's structure and ground state.", "Without spin–orbit coupling, a wide gap in r²SCAN of an oxide of Bi is typically within about 10% of the measured edge of absorption."]}, "run_times": {"this_property": ["r²SCAN+SOC single point with band energies, 3 runs (10 atoms, 4×4×4 k-mesh): from 11 s (bands at 40 k-points) to 22 s (bands at 97 k-points) on 16 vCPUs (AMD EPYC), summing to 54 s.", "r²SCAN+SOC single point with band energies, 4 runs (10 atoms, 4×4×4 k-mesh): from 18 s (bands at 5 k-points) to 23 s (bands at 12 k-points) on 4 vCPUs (AMD EPYC), summing to 80 s.", "Gaussian-process model of a hybrid's correction to the bands, 3 runs: 1 to 2 s each on 4 vCPUs (AMD EPYC), summing to 5 s.", "HSE06+SOC single point with band energies, 2 runs (10 atoms, 3×3×3 k-mesh, light settings): 2.2 min (bands at 19 k-points) and 3.1 min (bands at 23 k-points) on 16 vCPUs (AMD EPYC).", "BoltzTraP2, band interpolation and Boltzmann transport (10 atoms, 12 bands, 217 irreducible k-points): 9 s on 4 vCPUs (AMD EPYC).", "BoltzTraP2, band interpolation and search for valleys (10 atoms, 12 bands, 217 irreducible k-points): 4 s on 4 vCPUs (AMD EPYC).", "Together these used 1.8 vCPU-hours."]}}